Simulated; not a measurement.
{"guest": "Ni", "face": "C49-TiSi₂(021)", "about": "Ni in place of Si, from the face inwards. That bears on whether it gathers at the face of a growing film of TiSi2, or is buried in it. The face was cut from the crystal with a = 3.54, b = 13.59, c = 3.57 Å, with Si outermost. By rev-vdW-DF2's static energies this ending would take up more Si even at the film's Si-poor limit, so the real face would probably be partly covered.", "method": "Plane-wave PAW DFT in VASP 6.6.1, with its usual datasets at 450 eV. rev-vdW-DF2 made the structures, from the proposals of the learned potential PET-MAD. RPBE, BEEF-vdW and r²SCAN+rVV10 are single points on those, with all lengths scaled to each one's own lattice. The face is an ideal one, in a small cell with no other defect, and energies are electronic unless they say otherwise. The slab is Ti24Si48, 11.8 Å thick with its lowest 24 atoms held, in a cell of 0.81 nm² by 25.3 Å. Its k-mesh is 2×2 shifted for structures and 4×4 shifted for energies, which are extrapolated from a Gaussian smearing of 0.2 eV, and have a dipole correction. The slab's runs have no spin, and each state was tested for a magnet from one start in rev-vdW-DF2. Against rev-vdW-DF2's, lengths are +0.8% in RPBE, -0.1% in BEEF-vdW, -0.4% in r²SCAN+rVV10. The guest is counted from ferromagnetic solid Ni, and the atom that it replaces from solid Si, which needn't be in equilibrium with this compound.", "search": "One Si atom was replaced in each of 4 of its planes, which belong to 2 unlike sublattices. Energies are compared within each. At each site, PET-MAD relaxed 32 starts up to 1.5 Å off the site, and DFT the lowest one or two that stayed within 2.4 Å of it and left the other atoms on theirs. Any structure in which whole planes of the film had slid was set aside, even if lower, since these values are for the unfaulted film. The guest may be lower between the atoms, on top of the face, or where a neighbour has filled the site, none of which is sought here, and nor is any barrier.", "known_errors": ["Our check against measurements, mostly quoted ones, had only lone atoms in pure metals, with no halogen and only two on a lattice site. It added the interstitials' zero-point energies. For the deepest H's energy against the enthalpy of solution in the bulk, in 14 cases (H), rev-vdW-DF2 was off by a mean 0.11 eV (24% of their mean size), and by 21% in the changes between them, which met our mark. The first figure is 42% in RPBE, 52% in BEEF-vdW and 23% in r²SCAN+rVV10. For the face's state against the deepest, beside the enthalpy of segregation, in 15 cases (C, S, Si and H), rev-vdW-DF2 was off by a mean 0.29 eV (23% of their mean size), and by 56% in the changes between them, which missed our mark. The first figure is 25% in RPBE, 25% in BEEF-vdW and 30% in r²SCAN+rVV10. Those on a lattice site were off by 0.70 eV (50%) and 0.75 eV (79%), against measurements that we had marked beforehand as weak.", "In random samples, the differences between a case's states and tops moved by a mean 0.01 eV (1% of their mean size) and at most 0.10 eV, in 174 cases, with two more k-points each way in rev-vdW-DF2. Lone atoms' formation energies then moved by a mean 0.01 eV (1% of their mean size) and at most 0.14 eV, in 171 cases. The Bader charges' grid wasn't tested.", "Our DFT code, a second code with its own datasets, differed on the energies between states and tops by a mean 0.02 eV (1% of their mean size) and at most 0.14 eV, in 122 cases, and in r²SCAN+rVV10 by a mean 0.02 eV (1% of their mean size) and at most 0.15 eV, in 122 cases. It didn't repeat the formation energies.", "On lattice sites, a larger slab moved those differences in rev-vdW-DF2 by a mean 0.11 eV (13% of their mean size) and at most 0.53 eV, in 18 cases, and the formation energies by a mean 0.09 eV (5% of their mean size) and at most 0.59 eV, in 20 cases.", "Between the atoms, a larger slab moved those differences in rev-vdW-DF2 by a mean 0.08 eV (4% of their mean size) and at most 0.37 eV, in 9 cases, and the formation energies by a mean 0.05 eV (4% of their mean size) and at most 0.20 eV, in 9 cases.", "With three times the starts, on the same potential, 1 of 119 states and 1 of 15 tops were new or over 0.05 eV lower."], "sites": [{"site_under_the_outermost_atoms_Å": 0.0, "sublattice": "A", "the_guest_lies": "beside or over the vacancy, rather than in it", "formation_energy_eV": {"rev-vdW-DF2": 0.6, "RPBE": 0.41, "BEEF-vdW": 0.43, "r²SCAN+rVV10": 0.68, "range": "0.27 eV, 51% of their mean size", "signs": "agree"}, "energy_over_that_at_5.4_Å_eV": {"rev-vdW-DF2": 0.05, "RPBE": -0.05, "BEEF-vdW": -0.09, "r²SCAN+rVV10": 0.12, "range": "0.21 eV, of values near zero", "signs": "differ"}, "in_rev-vdW-DF2": {"move_off_the_site_Å": 0.91, "height_over_the_clean_face's_outermost_atoms_Å": -0.05, "nearest_neighbours_Å": {"Si": [2.33, 2.44], "Ti": [2.41, 2.41]}, "bader_charge_e": -0.47, "largest_move_of_a_film_atom_Å": 0.22, "it_and_its_neighbours_Å": "Ni 0.00 0.00 -0.05; Si -0.90 0.63 -2.11; Ti 1.66 1.15 -1.36; Ti -0.49 -1.96 -1.36; Si 2.00 -1.38 -0.25"}}, {"site_under_the_outermost_atoms_Å": 0.3, "sublattice": "B", "the_guest_lies": "in the site", "formation_energy_eV": {"rev-vdW-DF2": 0.32, "RPBE": 0.15, "BEEF-vdW": 0.18, "r²SCAN+rVV10": 0.37, "range": "0.22 eV, 86% of their mean size", "signs": "agree"}, "energy_over_that_at_5.1_Å_eV": {"rev-vdW-DF2": 0.15, "RPBE": 0.03, "BEEF-vdW": 0.04, "r²SCAN+rVV10": 0.15, "range": "0.12 eV, of values near zero", "signs": "too near zero to tell"}, "in_rev-vdW-DF2": {"move_off_the_site_Å": 0.71, "height_over_the_clean_face's_outermost_atoms_Å": -0.64, "nearest_neighbours_Å": {"Si": [2.44, 2.44, 2.48, 2.65], "Ti": [2.46, 2.46]}, "bader_charge_e": -0.46, "largest_move_of_a_film_atom_Å": 0.29, "it_and_its_neighbours_Å": "Ni 0.00 0.00 -0.64; Si 2.04 0.69 -1.79; Si 0.07 -2.15 -1.79; Ti 0.00 2.36 -1.34; Ti -2.20 -0.84 -1.34; Si -0.64 0.44 -2.99; Si -2.11 1.46 0.02"}}, {"site_under_the_outermost_atoms_Å": 5.1, "sublattice": "B", "the_guest_lies": "in the site", "formation_energy_eV": {"rev-vdW-DF2": 0.17, "RPBE": 0.12, "BEEF-vdW": 0.14, "r²SCAN+rVV10": 0.22, "range": "0.10 eV, 62% of their mean size", "signs": "agree"}, "in_rev-vdW-DF2": {"move_off_the_site_Å": 0.18, "height_over_the_clean_face's_outermost_atoms_Å": -5.21, "nearest_neighbours_Å": {"Si": [2.4, 2.4, 2.42, 2.42, 2.87, 2.87], "Ti": [2.62, 2.64, 2.83, 2.83]}, "bader_charge_e": -0.55, "largest_move_of_a_film_atom_Å": 0.16, "it_and_its_neighbours_Å": "Ni 0.00 0.00 -5.21; Si 0.41 1.74 -3.60; Si -1.48 -1.00 -3.60; Si 1.75 0.86 -6.63; Si -0.19 -1.94 -6.63; Ti -0.64 0.45 -7.70; Ti -2.07 1.43 -4.42; Ti 2.61 0.39 -4.19; Ti 0.55 -2.58 -4.19; Si -2.65 -0.24 -6.28; Si -0.71 2.57 -6.28"}}, {"site_under_the_outermost_atoms_Å": 5.4, "sublattice": "A", "the_guest_lies": "in the site", "formation_energy_eV": {"rev-vdW-DF2": 0.55, "RPBE": 0.46, "BEEF-vdW": 0.52, "r²SCAN+rVV10": 0.55, "range": "0.09 eV, 17% of their mean size", "signs": "agree"}, "in_rev-vdW-DF2": {"move_off_the_site_Å": 0.13, "height_over_the_clean_face's_outermost_atoms_Å": -5.48, "nearest_neighbours_Å": {"Si": [2.28, 2.28], "Ti": [2.61, 2.61, 2.62, 2.62]}, "bader_charge_e": -0.76, "largest_move_of_a_film_atom_Å": 0.27, "it_and_its_neighbours_Å": "Ni 0.00 0.00 -5.48; Si 1.75 -1.21 -6.32; Si 0.47 -0.32 -3.27; Ti -2.10 -0.75 -4.13; Ti -0.04 2.23 -4.13; Ti -0.69 -1.71 -7.34; Ti 1.36 1.25 -7.34"}}], "doubts": ["Some of these results are doubtful; see the notes after them."], "notes_on_the_results": {"doubts": ["The state at 5.4 Å wasn't fully relaxed, and has a force of 0.04 eV/Å."]}, "run_times": ["rev-vdW-DF2 single points on a crystal at several volumes in VASP, 3 runs (1 to 6 atoms): 356 to 1,139 s each on 16 vCPUs (AMD EPYC).", "RPBE single points on a crystal at several volumes in VASP, 3 runs (1 to 6 atoms): 23 to 303 s each on 16 vCPUs (AMD EPYC, Intel Xeon).", "BEEF-vdW single points on a crystal at several volumes in VASP, 3 runs (1 to 6 atoms): 380 to 1,017 s each on 16 vCPUs (AMD EPYC).", "r²SCAN+rVV10 single points on a crystal at several volumes in VASP, 3 runs (1 to 6 atoms): 106 to 1,072 s each on 16 vCPUs (AMD EPYC).", "a search with the learned potential PET-MAD, 5 runs (72 atoms): 40 to 76 s each on 16 vCPUs (AMD EPYC, Intel Xeon).", "rev-vdW-DF2 relaxation of a slab in VASP, with the learned potential PET-MAD choosing the steps, 6 runs (72 atoms): 439 to 947 s each on 16 vCPUs (AMD EPYC, Intel Xeon).", "rev-vdW-DF2 single point on a slab in VASP, with Bader's charges by critic2, 5 runs (72 atoms): 801 to 2,237 s each on 16 vCPUs (AMD EPYC, Intel Xeon).", "RPBE, BEEF-vdW and r²SCAN+rVV10 single points on a slab in VASP, 5 runs (72 atoms): 4,184 to 13,254 s each on 16 vCPUs (AMD EPYC, Intel Xeon).", "rev-vdW-DF2 test for spin in VASP, 5 runs (72 atoms): 1,003 to 1,672 s each on 16 vCPUs (AMD EPYC, Intel Xeon)."]}